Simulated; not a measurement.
{"formula": "Zr2Ir2In", "space_group": "P4/mbm", "property": "plasma frequency and Fermi velocity", "method": {"name": "r²SCAN", "program": "The DFT code and BoltzTraP2 26.3.1", "known_error": "In our tests on 28 metals, its plasma frequencies missed the measured ones by 13% in the median and were mostly too high, most of all in the magnets Fe and FeSn, at 1.7 and 2.6 times the measured."}, "notes": ["BoltzTraP2 interpolated the bands from 714 irreducible k-points. The sums over the Fermi surface are at 300 K, without spin–orbit coupling. The plasma frequency is Drude's, unscreened. All electrons are taken to have one mean free path λ, which isn't calculated. Correlations that make electrons heavier are left out."], "values": {"plasma_frequency_eV": 4.27, "rms_fermi_velocity_1e5_m_per_s": 5.09, "resistivity_times_mean_free_path_1e-16_ohm_m2": 14.8, "lowest_plasma_frequency_eV": 4.11, "highest_plasma_frequency_eV": 4.34, "resistivity_times_mean_free_path_along_best_axis_1e-16_ohm_m2": 13.5, "resistivity_times_mean_free_path_along_worst_axis_1e-16_ohm_m2": 18.5}, "structure": {"cell": {"a": 7.703, "c": 3.196}, "sites": [["Zr", "4g", 0.1638, 0.6638, 0], ["Ir", "4h", 0.3672, 0.8672, 0.5], ["In", "2b", 0, 0, 0.5]], "relaxed_in": "r²SCAN", "starting_structure": "a calculated one from the Open Quantum Materials Database"}, "ground_state": {"method": "r²SCAN", "program": "dft", "energy_above_hull_meV_per_atom": 13, "magnetic_order": "none"}, "notes_on_the_results": {"notes": ["The plasma frequency is 4.34 eV in the ab plane and 4.11 along c, with a root mean square of 4.27. On their own k-mesh, these sums have 0.51 states per eV and atom at the Fermi level.", "The resistivity times λ is 13.5 × 10⁻¹⁶ Ω m² in the ab plane and 18.5 along c, with a harmonic mean of 14.8."]}, "run_times": {"this_property": ["r²SCAN single point with band energies (10 atoms, 224 k-points, bands at 54 k-points): 17 s on 4 vCPUs (AMD EPYC).", "r²SCAN single point with band energies, 6 runs (10 atoms, 224 k-points): from 9 s (bands at 120 k-points) to 20 s (bands at 714 k-points) on 16 vCPUs (AMD EPYC), summing to 89 s.", "BoltzTraP2, band interpolation and Boltzmann transport, 4 runs (10 atoms, 8 bands): from 6 s (54 irreducible k-points) to 13 s (714 irreducible k-points) on 4 vCPUs (AMD EPYC), summing to 35 s.", "Together these used 27 vCPU-minutes."]}}